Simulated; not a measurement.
{"step": "cyclo[CH(O)CHCHCHCHCH]* → C6H6* + O*", "abbreviations": {"C6H6": "benzene, C6H6"}, "face": "W(110)", "about": "Part of a network of reactions for the thermal atomic layer deposition of W on itself. The slab was cut from the crystal at rev-vdW-DF2's lattice (a = 3.172 Å), and is 6.7 Å thick, with its lowest 50% of atoms held. In rev-vdW-DF2's tests of this slab with Cl, CO and an adatom, a finer k-mesh than the energies' moved an energy of adsorption by up to 0.04 eV (2.1%), a wider cell (where the site was the same) by 0.010 eV (0.5%), and more held layers by 0.02 eV (0.8%), where the percentages are of those energies' mean size.", "method": "Plane-wave PAW DFT in our DFT code. rev-vdW-DF2 made the structures and vibrations, from starts that learned potentials proposed, and r²SCAN+rVV10, optB88-vdW and RPBE are single points on those structures. optB88-vdW is close kin to rev-vdW-DF2, so their agreement shows little, and RPBE has no dispersion, so it binds large fragments too weakly. A star marks what is adsorbed. Each fragment is alone in its cell on a clean face, where a film that grows is crowded and rough. Energies are electronic, with no zero-point energy unless they say so. The slab is W64, with its lowest 32 atoms held, in a cell of 1.14 nm² by 25 Å, with a dipole correction. Its k-mesh is 3×3 for structures and 3×3 for energies, which are extrapolated from a Gaussian smearing of 0.2 eV. Each energy had a search for lower electronic states. rev-vdW-DF2's also tested for a magnet, and the other methods have spin only where it found one. Wavenumbers are with the slab held still, so by the reduced mass the stretch of a bond to one of its atoms is too low, by up to about half where that atom is much the lighter. Reactants and products are each at their lowest found, and apart, from runs that aren't among those timed here. Atoms count as bonded within 1.22 times the sum of their covalent radii plus 0.1 Å, and hollows of different stacking aren't told apart.", "search": "The learned potential PET-MAD began 18 scans and 40 guesses with the bonds half made, and refined the lowest, which it also tried at 24 other places. Another learned potential climbed from 32 copies of the lowest tops. DFT tried 3 of the lowest paths, and a lower one may exist. Moves between sites and conformers are taken to be faster than the step. One calculator jumped between all these structures, which is the likely cause of any warning on its trajectory's energy.", "known_errors": ["Against 15 barriers of small molecules on Ru, Rh, Ir and NiAl, derived from measurements (three are those of functionals that match molecular beams, one of them RPBE), the mean absolute error was 0.41 eV (46% of the mean size) in rev-vdW-DF2, 0.50 (55%) in r²SCAN+rVV10, 0.35 (39%) in optB88-vdW and 0.16 (18%) in RPBE. On average rev-vdW-DF2 put the 7 from the gas 0.56 eV (77%) too low, the 5 splittings on the surface 0.29 eV (31%) too low and the 3 recombinations 0.28 eV (22%) too high. In rev-vdW-DF2, 29 differences between them of over 0.2 eV (0.87 on average) were 58% off, and 86% had the right sign. So rev-vdW-DF2 missed our pass mark (0.2 eV and 25%, with differences under 50% off and 85% right in sign). RPBE met it. Trends between faces are barely tested. No measured case had a halogen, a precursor or a large ligand, or was on Mo or a silicide.", "A random 162 steps were searched again on PET-MAD alone, about three times as hard and from another seed. In rev-vdW-DF2 its top was over 0.1 eV lower (about 14% of a typical barrier) in 24, and that much higher in 11. Only 10 of the lower ones were converged saddles that lead to the products, and those were at most 0.5 eV lower.", "As a test of the program alone, VASP made r²SCAN+rVV10 single points on the same structures for 1099 steps of smaller fragments without spin. Its barriers differed from our DFT code's by a mean 0.004 eV (0.6% of their mean size), and by at most 0.03."], "outcome": "The top is a saddle that was converged on DFT's forces, with a negative curvature along its mode. DFT relaxations from its two sides gave the structures before and after it. Those could stop at 0.05 eV/Å, so either may be a shelf and no true minimum.", "top_above_the_reactants_eV": {"rev-vdW-DF2": 0.21, "r²SCAN+rVV10": 0.26, "optB88-vdW": 0.19, "RPBE": 0.23, "range": "0.07 eV, 31% of their mean size (0.07 eV without RPBE)"}, "reaction_energy_eV": {"rev-vdW-DF2": -1.84, "r²SCAN+rVV10": -1.98, "optB88-vdW": -1.86, "RPBE": -1.91, "range": "0.14 eV, 7% of their mean size (0.14 eV without RPBE)", "signs": "agree"}, "rates": {"about": "By transition-state theory, at kT/h over the highest in free energy of the top and the two sides, with no tunnelling, diffusion or count of equivalent paths. Where two fragments meet, a constant is per site, and is to be multiplied by both coverages. The adsorbate's atoms vibrate harmonically on a rigid slab, with imaginary modes and those under 50 cm⁻¹ raised to that, which understates the entropy of what is loosely bound.", "°C": [200, 300, 400], "forward": {"rev-vdW-DF2_zero_point_change_to_the_top_eV": -0.06, "rev-vdW-DF2_prefactor_over_the_top_at_300_°C_per_s": "1.3e+13", "log10_rate_constant_per_s": {"rev-vdW-DF2": [11.4, 11.8, 12.0], "r²SCAN+rVV10": [10.9, 11.3, 11.6], "optB88-vdW": [11.6, 12.0, 12.2], "RPBE": [11.2, 11.6, 11.9], "range": [0.7, 0.7, 0.6], "range_without_RPBE": [0.7, 0.7, 0.6]}}, "backward": {"rev-vdW-DF2_zero_point_change_to_the_top_eV": -0.02, "rev-vdW-DF2_prefactor_over_the_top_at_300_°C_per_s": "3.0e+12", "log10_rate_constant_per_s": {"rev-vdW-DF2": [-9.2, -5.4, -2.7], "r²SCAN+rVV10": [-11.2, -7.1, -4.2], "optB88-vdW": [-9.2, -5.4, -2.8], "RPBE": [-10.1, -6.2, -3.4], "range": [2.0, 1.7, 1.5], "range_without_RPBE": [2.0, 1.7, 1.5]}}}, "in_rev-vdW-DF2": {"apart": {"cyclo[CH(O)CHCHCHCHCH]*": "O to 2 W; C to 1 W (×3); C to 2 W (×2)", "C6H6*": "C to 2 W (×2); C to 1 W (×3); C to 3 W", "O*": "O to 3 W"}, "along_the_path": {"before": {"eV_against_the_top_on_the_structures_mesh": -0.21, "parting_O1–C2_Å": 1.49, "bonded": "O to 2 W; C to 1 W (×3); C to 2 W (×2)"}, "top": {"eV_against_the_top_on_the_structures_mesh": 0.0, "parting_O1–C2_Å": 1.85, "bonded": "O to 2 W; C to 1 W (×2); C to 2 W (×3)"}, "after": {"eV_against_the_top_on_the_structures_mesh": -1.68, "parting_O1–C2_Å": 2.92, "bonded": "O to 3 W; C to 1 W (×3); C to 2 W (×3)"}}, "at_the_top": {"bonds_to_the_slab_Å": {"O1–W(s)": [2.02, 2.05], "C4–W(s)": [2.25], "C6–W(s)": [2.34, 2.41], "C8–W(s)": [2.34, 2.59], "C10–W(s)": [2.21], "C12–W(s)": [2.38, 2.63]}, "own_bonds_Å": {"C2–C4": 1.44, "C4–C6": 1.5, "C6–C8": 1.5, "C8–C10": 1.45, "C2–C12": 1.48, "C10–C12": 1.46}, "bader_charge_e": -1.86, "bader_charges_e": {"O1": -1.01, "C2": 0.16, "C4": -0.21, "C6": -0.32, "C8": -0.29, "C10": -0.18, "C12": -0.25}, "work_function_eV": {"clean": 5.02, "with_it": 4.18}, "d_band_centre_of_the_bonded_atoms_when_clean_eV": 0.0, "largest_move_of_a_slab_atom_Å": 0.18, "wavenumbers_cm-1": "416i 116 124 193 274 305 347 376 410 436 476 508 555 598 727 733 771 803 827 870 893 919 980 1046 1052 1076 1120 1219 1239 1302 1317 1336 1355 2824 2841 2993 3016 3062 3070", "structure_Å": "O1 0.00 0.00 1.55; C2 0.56 -1.40 2.61; H3 0.30 -0.84 3.51; C4 -0.19 -2.59 2.33; H5 -1.09 -2.76 2.93; C6 0.55 -3.82 1.91; H7 0.09 -4.73 2.35; C8 2.05 -3.83 1.95; H9 2.53 -4.77 2.30; C10 2.75 -2.61 2.29; H11 3.74 -2.65 2.75; C12 1.99 -1.37 2.20; H13 2.53 -0.49 2.55; W(s) -1.38 0.10 0.08; W(s) 1.44 0.09 0.09; W(s) -0.51 -2.64 0.10; W(s) 0.43 -5.14 -0.02; W(s) 2.41 -2.44 0.11; W(s) 3.23 -5.09 0.02"}}, "run_times": ["a search for a fragment's poses with the learned potential PET-MAD (77 atoms): 317 s on 16 vCPUs (AMD EPYC).", "a search for a step's saddles with the learned potential PET-MAD (77 atoms): 892 s on 16 vCPUs (AMD EPYC).", "rev-vdW-DF2 search for a saddle and its ends in our DFT code, with the learned potential PET-MAD choosing the steps, 2 runs (77 atoms): 1,013 to 3,320 s each on 16 vCPUs (AMD EPYC, Intel Xeon).", "rev-vdW-DF2 relaxation of a slab in our DFT code (64 atoms): 78 s on 16 vCPUs (Intel Xeon).", "rev-vdW-DF2 single point on a slab in our DFT code, with a search for lower electronic states, 3 runs (64 to 77 atoms): 122 to 508 s each on 16 vCPUs (AMD EPYC, Intel Xeon).", "r²SCAN+rVV10 single point on a slab in our DFT code, with a search for lower electronic states, 2 runs (64 to 77 atoms): 151 to 336 s each on 16 vCPUs (AMD EPYC, Intel Xeon).", "optB88-vdW single point on a slab in our DFT code, with a search for lower electronic states, 2 runs (64 to 77 atoms): 45 to 62 s each on 16 vCPUs (AMD EPYC).", "RPBE single point on a slab in our DFT code, with a search for lower electronic states, 2 runs (64 to 77 atoms): 29 to 55 s each on 16 vCPUs (AMD EPYC).", "searches for saddles and their ends with a learned potential, and not DFT (77 atoms): 13 s on one shared H100.", "rev-vdW-DF2 force constants of an adsorbate by finite differences in our DFT code, 3 runs (77 atoms): 955 to 1,428 s each on 16 vCPUs (AMD EPYC, Intel Xeon)."]}